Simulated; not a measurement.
{"formula": "LaCuMgS3", "space_group": "P2_1/m", "property": "Bader charges", "method": {"name": "r²SCAN, with Bader's analysis of the density", "program": "our DFT code", "known_error": "In our tests on over 100 crystals, our DFT code's and VASP's mean charges of an element differed by 0.01 e in the median, and by about 0.3 e at most, in perchlorates, where our DFT code's match a calculation with all the electrons."}, "notes": ["Sites are numbered by element in the order of the structure's list, and are given only where an element's atoms differ by 0.05 e or more.", "A Bader charge is not an oxidation state: in a salt it's usually smaller, and in an alloy it also counts how the atoms share the space.", "Our own script averages the atoms' charges, and gives any maximum of the density on a bond between two like atoms of a non-metal or metalloid to those atoms.", "The remaining notes are on the crystal's structure and ground state.", "r²SCAN puts Cu's and Ag's filled d levels too high, so such a compound's gap is typically 0.6 to 1.1 eV too narrow, and can close."], "values": {"mean_charges_e": {"La": 1.89, "Cu": 0.4, "Mg": 1.71, "S": -1.34}, "charges_of_unlike_sites_e": {"S1": -1.36, "S2": -1.5, "S3": -1.15}, "mean_basin_volumes_Å3": {"La": 20.7, "Cu": 12.0, "Mg": 5.8, "S": 27.7}}, "structure": {"cell": {"a": 7.75, "b": 3.856, "c": 8.383, "beta": 103.92}, "sites": [["La", "2e", 0.1933, 0.25, 0.2411], ["Cu", "2e", 0.0847, 0.25, 0.585], ["Mg", "2e", 0.662, 0.25, 0.1538], ["S", "2e", 0.1021, 0.25, 0.8639], ["S", "2e", 0.5645, 0.25, 0.8417], ["S", "2e", 0.7679, 0.25, 0.4789]], "relaxed_in": "r²SCAN", "starting_structure": "a calculated one from the Alexandria database"}, "ground_state": {"method": "r²SCAN", "program": "our DFT code", "energy_above_hull_meV_per_atom": 38, "magnetic_order": "none"}, "run_times": {"this_property": ["Our DFT code, r²SCAN single point with Bader charges (12 atoms, 160 k-points): 26 s on 4 vCPUs (AMD EPYC)."]}}